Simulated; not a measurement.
{"formula": "La2MgSnO6", "space_group": "R-3", "property": "spin–orbit splittings at the band edges", "method": {"name": "r²SCAN with spin–orbit coupling", "program": "dft", "known_error": "In our tests on 11 semiconductors with no atom heavier than tellurium, r²SCAN's split-off energies were typically 5% under the measured ones (in Carrier and Wei, arXiv:cond-mat/0403409), while its gaps are usually too narrow, and its spin splittings have had only one test against measurement (Sakano et al., arXiv:1205.3005)."}, "notes": ["The bands, and so the gap, were made self-consistent with spin–orbit coupling, with no atom moved.", "The crystal has an inversion, which with time reversal keeps every level twofold, so no band's spins are split.", "Coordinates of k are in the reciprocal axes of the conventional cell.", "The remaining notes are on the crystal's structure and ground state.", "The gap in r²SCAN is typically 20 to 30% too narrow, by our tests."], "caution": "The crystal's structure or ground state is in some doubt; see the notes after the results.", "structure": {"cell": {"a": 5.707, "c": 13.712}, "sites": [["La", "6c", 0, 0, 0.2501], ["Mg", "3a", 0, 0, 0], ["Sn", "3b", 0, 0, 0.5], ["O", "18f", 0.0026, 0.419, 0.2504]], "relaxed_in": "r²SCAN", "starting_structure": "a calculated one from the Alexandria database"}, "values": {"r²SCAN_gap_without_the_coupling_eV": 4.99, "r²SCAN_gap_with_the_coupling_eV": 4.99, "valence_top_at": "zone-boundary point k = (0.5, 0, 0.5)", "conduction_bottom_at": "Γ", "valence_spin_splitting_meV": 0, "valence_spin_splitting_coefficient_α_eV_Å": 0, "conduction_spin_splitting_meV": 0, "conduction_spin_splitting_coefficient_α_eV_Å": 0}, "ground_state": {"method": "r²SCAN", "program": "dft", "energy_above_hull_meV_per_atom": 15, "magnetic_order": "none"}, "notes_on_the_results": {"notes": ["Without the coupling, the valence edge at the zone-boundary point k = (0.5, 0, 0.5) has three levels within 278 meV. With it, the second pair of levels there lies 276 meV lower than the first, and the third 279 meV lower. The closest fit to one threefold level has a split-off energy of 4.9 meV. That doesn't count as a value, since unrelated levels can fit so small an energy by chance.", "Without the coupling, the conduction edge isn't a threefold level that lies clear of the other bands, so it gets no split-off energy.", "The remaining notes are on the crystal's structure and ground state.", "The crystal lies 15 meV per atom above another structure of this formula, one from the Materials Project in space group P2_1/c."]}, "run_times": {"this_property": ["r²SCAN+SOC single point with band energies (10 atoms, 4×4×4 k-mesh, with a search for the band edges over many further k-points): 6 s on 16 vCPUs (AMD EPYC)."]}}